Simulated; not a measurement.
{"step": "CHCHCHC* → CHCHC* + CH*", "face": "Ir(111)", "about": "Part of a network of reactions for the thermal atomic layer deposition of Ir on itself. The slab was cut from the crystal at rev-vdW-DF2's lattice (a = 3.859 Å), and is 11.1 Å thick, with its lowest 67% of atoms held. In rev-vdW-DF2's tests of this slab with Cl, CO and an adatom, a finer k-mesh than the energies' moved an energy of adsorption by up to 0.02 eV (1.0%), a wider cell (where the site was the same) by 0.05 eV (2.3%), and more held layers by 0.06 eV (2.9%), where the percentages are of those energies' mean size.", "method": "Plane-wave PAW DFT in our DFT code. rev-vdW-DF2 made the structures and vibrations, from starts that learned potentials proposed, and r²SCAN+rVV10, optB88-vdW and RPBE are single points on those structures. optB88-vdW is close kin to rev-vdW-DF2, so their agreement shows little, and RPBE has no dispersion, so it binds large fragments too weakly. A star marks what is adsorbed. Each fragment is alone in its cell on a clean face, where a film that grows is crowded and rough. Energies are electronic, with no zero-point energy unless they say so. The slab is Ir96, with its lowest 64 atoms held, in a cell of 1.03 nm² by 27.5 Å, with a dipole correction. Its k-mesh is 2×2 shifted for structures and 3×3 shifted for energies, which are extrapolated from a Gaussian smearing of 0.2 eV. Each energy had a search for lower electronic states. rev-vdW-DF2's also tested for a magnet, and the other methods have spin only where it found one. Wavenumbers are with the slab held still, so by the reduced mass the stretch of a bond to one of its atoms is too low, by up to about half where that atom is much the lighter. Reactants and products are each at their lowest found, and apart, from runs that aren't among those timed here. Atoms count as bonded within 1.22 times the sum of their covalent radii plus 0.1 Å, and hollows of different stacking aren't told apart.", "search": "The learned potential PET-MAD began 18 scans and 40 guesses with the bonds half made, and refined the lowest, which it also tried at 24 other places. Another learned potential climbed from 32 copies of the lowest tops. DFT tried 2 of the lowest paths, and a lower one may exist. Moves between sites and conformers are taken to be faster than the step. One calculator jumped between all these structures, which is the likely cause of any warning on its trajectory's energy.", "known_errors": ["Against 15 barriers of small molecules on Ru, Rh, Ir and NiAl, derived from measurements (three are those of functionals that match molecular beams, one of them RPBE), the mean absolute error was 0.41 eV (46% of the mean size) in rev-vdW-DF2, 0.50 (55%) in r²SCAN+rVV10, 0.35 (39%) in optB88-vdW and 0.16 (18%) in RPBE. On average rev-vdW-DF2 put the 7 from the gas 0.56 eV (77%) too low, the 5 splittings on the surface 0.29 eV (31%) too low and the 3 recombinations 0.28 eV (22%) too high. In rev-vdW-DF2, 29 differences between them of over 0.2 eV (0.87 on average) were 58% off, and 86% had the right sign. So rev-vdW-DF2 missed our pass mark (0.2 eV and 25%, with differences under 50% off and 85% right in sign). RPBE met it. Trends between faces are barely tested. No measured case had a halogen, a precursor or a large ligand, or was on Mo or a silicide.", "A random 162 steps were searched again on PET-MAD alone, about three times as hard and from another seed. In rev-vdW-DF2 its top was over 0.1 eV lower (about 14% of a typical barrier) in 24, and that much higher in 11. Only 10 of the lower ones were converged saddles that lead to the products, and those were at most 0.5 eV lower.", "As a test of the program alone, VASP made r²SCAN+rVV10 single points on the same structures for 1099 steps of smaller fragments without spin. Its barriers differed from our DFT code's by a mean 0.004 eV (0.6% of their mean size), and by at most 0.03."], "outcome": "The top is a saddle that was converged on DFT's forces, with a negative curvature along its mode. DFT relaxations from its two sides gave the structures before and after it. Those could stop at 0.05 eV/Å, so either may be a shelf and no true minimum.", "top_above_the_reactants_eV": {"rev-vdW-DF2": 0.89, "r²SCAN+rVV10": 0.92, "optB88-vdW": 0.94, "RPBE": 0.93, "range": "0.05 eV, 5% of their mean size (0.05 eV without RPBE)"}, "reaction_energy_eV": {"rev-vdW-DF2": -0.22, "r²SCAN+rVV10": -0.3, "optB88-vdW": -0.18, "RPBE": -0.19, "range": "0.12 eV, 54% of their mean size (0.12 eV without RPBE)", "signs": "agree"}, "rates": {"about": "By transition-state theory, at kT/h over the highest in free energy of the top and the two sides, with no tunnelling, diffusion or count of equivalent paths. Where two fragments meet, a constant is per site, and is to be multiplied by both coverages. The adsorbate's atoms vibrate harmonically on a rigid slab, with imaginary modes and those under 50 cm⁻¹ raised to that, which understates the entropy of what is loosely bound.", "°C": [200, 300, 400], "forward": {"rev-vdW-DF2_zero_point_change_to_the_top_eV": -0.08, "rev-vdW-DF2_prefactor_over_the_top_at_300_°C_per_s": "1.0e+13", "log10_rate_constant_per_s": {"rev-vdW-DF2": [4.4, 5.9, 7.1], "r²SCAN+rVV10": [4.0, 5.7, 6.8], "optB88-vdW": [3.8, 5.5, 6.7], "RPBE": [3.9, 5.6, 6.7], "range": [0.6, 0.4, 0.4], "range_without_RPBE": [0.6, 0.4, 0.4]}}, "backward": {"rev-vdW-DF2_zero_point_change_to_the_top_eV": -0.02, "rev-vdW-DF2_prefactor_over_the_top_at_300_°C_per_s": "6.5e+12", "log10_rate_constant_per_s": {"rev-vdW-DF2": [1.2, 3.3, 4.7], "r²SCAN+rVV10": [0.0, 2.2, 3.8], "optB88-vdW": [1.1, 3.2, 4.6], "RPBE": [1.1, 3.2, 4.6], "range": [1.2, 1.1, 0.9], "range_without_RPBE": [1.2, 1.1, 0.9]}}}, "in_rev-vdW-DF2": {"apart": {"CHCHCHC*": "C to 3 Ir; C to 1 Ir (×2); C to 2 Ir", "CH*": "C to 3 Ir", "CHCHC*": "C to 3 Ir; C to 1 Ir; C to 2 Ir"}, "along_the_path": {"before": {"eV_against_the_top_on_the_structures_mesh": -0.83, "parting_C4–C6_Å": 1.45, "bonded": "C to 3 Ir (×2); C to 1 Ir (×2)"}, "top": {"eV_against_the_top_on_the_structures_mesh": 0.0, "parting_C4–C6_Å": 1.95, "bonded": "C to 3 Ir (×2); C to 1 Ir (×2)"}, "after": {"eV_against_the_top_on_the_structures_mesh": -0.72, "parting_C4–C6_Å": 2.64, "bonded": "C to 3 Ir (×2); C to 1 Ir; C to 2 Ir"}}, "at_the_top": {"bonds_to_the_slab_Å": {"C1–Ir(s)": [2.0, 2.0, 2.08], "C2–Ir(s)": [2.25], "C4–Ir(s)": [2.05], "C6–Ir(s)": [2.03, 2.06, 2.09]}, "own_bonds_Å": {"C1–C2": 1.45, "C2–H3": 1.09, "C2–C4": 1.44, "C4–H5": 1.1, "C6–H7": 1.1}, "bader_charge_e": -0.66, "bader_charges_e": {"C1": -0.38, "C2": -0.05, "H3": 0.08, "C4": -0.12, "H5": 0.08, "C6": -0.39, "H7": 0.11}, "work_function_eV": {"clean": 5.75, "with_it": 4.88}, "d_band_centre_of_the_bonded_atoms_when_clean_eV": -2.13, "largest_move_of_a_slab_atom_Å": 0.24, "wavenumbers_cm-1": "464i 242 285 383 435 492 523 544 568 698 712 761 854 903 1017 1112 1175 1280 2992 3026 3058", "structure_Å": "C1 0.00 0.00 1.27; C2 -0.72 -0.90 2.14; H3 -1.35 -0.53 2.96; C4 -0.40 -2.30 2.04; H5 -0.67 -2.96 2.87; C6 1.45 -2.31 1.42; H7 1.80 -2.34 2.46; Ir(s) 1.44 -0.76 0.10; Ir(s) -0.03 1.63 0.12; Ir(s) -1.50 -0.77 0.04; Ir(s) -0.04 -3.17 0.23; Ir(s) 2.76 -3.16 0.07"}}, "run_times": ["a search for a fragment's poses with the learned potential PET-MAD (103 atoms): 300 s on 16 vCPUs (AMD EPYC).", "a search for a step's saddles with the learned potential PET-MAD (103 atoms): 1,395 s on 16 vCPUs (AMD EPYC).", "rev-vdW-DF2 search for a saddle and its ends in our DFT code, with the learned potential PET-MAD choosing the steps (103 atoms): 690 s on 16 vCPUs (AMD EPYC).", "rev-vdW-DF2 relaxation of a slab in our DFT code (96 atoms): 58 s on 16 vCPUs (AMD EPYC).", "rev-vdW-DF2 single point on a slab in our DFT code, with a search for lower electronic states, 3 runs (96 to 103 atoms): 30 to 457 s each on 16 vCPUs (AMD EPYC).", "r²SCAN+rVV10 single point on a slab in our DFT code, with a search for lower electronic states, 2 runs (96 to 103 atoms): 198 to 206 s each on 16 vCPUs (AMD EPYC).", "optB88-vdW single point on a slab in our DFT code, with a search for lower electronic states, 2 runs (96 to 103 atoms): 52 to 73 s each on 16 vCPUs (AMD EPYC).", "RPBE single point on a slab in our DFT code, with a search for lower electronic states, 2 runs (96 to 103 atoms): 39 to 54 s each on 16 vCPUs (AMD EPYC).", "searches for saddles and their ends with a learned potential, and not DFT (103 atoms): 16 s on one shared H100.", "rev-vdW-DF2 force constants of an adsorbate by finite differences in our DFT code, 2 runs (103 atoms): 373 to 518 s each on 16 vCPUs (AMD EPYC)."]}